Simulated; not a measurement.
{"formula": "Y0.75Ca0.25TiO3", "space_group": "Pnma", "property": "random alloy", "of": {"alloy": "Y1-xCaxTiO3", "x": 0.25}, "method": {"name": "r²SCAN+U (U = 1.4 eV on Ti) on a special quasirandom cell of 80 atoms, at 0 K and without the entropy of mixing; the gap is HSE06's without spin–orbit coupling, from that cell's highest filled level to its lowest empty one", "program": "The DFT code, and icet 4.0 for the arrangement", "known_error": "In our tests on seven magnetic oxides of Ti or V, HSE06's gap was 0.9 to 2.2 eV wider than the measured one."}, "notes": ["The gap is that of one small arrangement, whose outermost levels may lie on a few atoms, so it can differ in a larger cell.", "In our tests two codes' mixing energies differed by up to 1.3 meV per atom, which here would be 0.03 eV in the interaction parameter.", "HSE06 can hold up the moments of an open d shell, and open a false gap in a compound that is really a metal, or make a real gap far too wide.", "r²SCAN+U can choose the wrong magnetic order for an end member, or give one to a crystal that really has none.", "The cell holds only 4 Ca atoms, so it is a rough stand-in for a random alloy.", "The distances are means over each shared site's 8 nearest atoms.", "The formation energy is relative to hcp Y (ferromagnetic in r²SCAN, unlike the real metal; the moments lower that metal by about 40 meV per Y atom), fcc Ca, Ti's fitted energy and O₂'s fitted energy."], "caution": "Some of these results are doubtful; see the notes after them.", "structure": {"cell": {"a": 5.658, "b": 7.621, "c": 5.344}, "sites": [[{"Y": 0.75, "Ca": 0.25}, "4c", 0.0686, 0.25, 0.4803], ["Ti", "4a", 0, 0, 0], ["O", "4c", 0.4621, 0.25, 0.613], ["O", "8d", 0.1941, 0.5551, 0.6943]], "relaxed_in": "r²SCAN+U", "starting_structure": "one between the relaxed YTiO3 and CaTiO3, both begun in the structure of YTiO3, which is a measured one from the Crystallography Open Database"}, "values": {"band_gap_eV": 1.43, "mixing_energy_meV_per_atom": 0.9, "interaction_parameter_eV_per_shared_site": 0.025, "formation_energy_eV_per_atom": -3.559, "net_spin_moment_μB_per_atom": 0.15, "mean_sizes_of_spin_moments_in_atomic_spheres_μB": {"Ti": 0.52}, "density_g_per_cm3": 4.97, "volume_Å3_per_atom": 11.52, "volume_above_vegards_law_percent": 0.1, "mean_nearest_neighbour_distances_Å": {"Y–O": 2.43, "Ca–O": 2.5}}, "ground_state": {"method": "r²SCAN+U", "program": "dft", "energy_above_hull_meV_per_atom": 1}, "notes_on_the_results": {"notes": ["The cell's spins were started in the ferromagnetic order that was found for YTiO3, with its ions' orbitals filled as in the end members. No other start was tried, so a lower state may exist, and a real alloy's spins may be disordered. The mixing energy is taken from each end member's own lowest state, which for CaTiO3 has no moments.", "A U can give moments to a compound with one d electron that really has none, as it does the metal SrVO₃, and VO₂, whose ions really pair. An end member here has similarly small moments, so the alloy's values may share that doubt.", "The structure is the supercell's average, in YTiO3's symmetry, and the atoms lie up to 0.15 Å from its sites. A learned potential took the relaxation's first steps, and DFT finished it.", "Another structure of this formula, one from the Materials Project in space group Pm, lies 2 meV per atom above the crystal, which counts as a tie, and has nearly the same volume."]}, "run_times": {"this_property": ["r²SCAN+U single point, 13 runs (spin-polarised): from 8 s (20 atoms, 36 k-points) to 36 s (20 atoms, 180 k-points) on 16 vCPUs, summing to 4.3 min.", "r²SCAN+U single point, 18 runs: from 7 s (20 atoms, 24 k-points, spin-polarised, light settings) to 7.1 min (40 atoms, 100 k-points, spin-polarised) on 4 vCPUs, summing to 15 min.", "r²SCAN+U search for the lowest filling of the orbitals, 2 runs (20 atoms, 18 k-points, spin-polarised, light settings): 13 to 68 s each on 4 vCPUs (Intel Xeon 6975P-C).", "r²SCAN+U relaxation (20 atoms, 90 k-points, spin-polarised, 8 steps): 5 s on one H100 GPU.", "r²SCAN+U single point with band energies, 2 runs (20 atoms, 200 k-points, spin-polarised): 33 s (bands at 15 k-points) and 73 s (bands at 72 k-points) on 4 vCPUs.", "r²SCAN+U single point with band energies (20 atoms, 200 k-points, bands at 10 k-points, spin-polarised): 16 s on 16 vCPUs (Intel Xeon).", "The learned potential PET-MAD, first guess at the structure, which DFT may not use (20 atoms): 15 s on 4 vCPUs (AMD EPYC).", "r²SCAN+U single point, 3 runs (20 atoms): from 17 s (36 k-points, spin-polarised) to 19 s (200 k-points) on 4 vCPUs (AMD EPYC), summing to 55 s.", "r²SCAN+U single point (80 atoms, 48 k-points, spin-polarised): 6.3 min on 16 vCPUs (AMD EPYC).", "r²SCAN+U relaxation, 2 runs (20 atoms, 36 k-points, 5 steps): 18 to 19 s each on 4 vCPUs (AMD EPYC).", "r²SCAN+U relaxation (80 atoms, 3×3×3 k-mesh, spin-polarised, 7 steps): 8.4 min on 16 vCPUs (AMD EPYC).", "r²SCAN+U single point with band energies, 4 runs: from 12 s (20 atoms, 200 k-points, bands at 36 k-points) to 15 min (80 atoms, 48 k-points, bands at 119 k-points, spin-polarised) on 16 vCPUs (AMD EPYC), summing to 24 min.", "The learned potential PET-OMat, relaxations of the shaken end members, with the choice of their supercell (80 atoms): 62 s on 4 vCPUs (AMD EPYC).", "icet and the learned potential PET-OMat, search for a special quasirandom structure, and its relaxation to start DFT from (80 atoms): 44 s on 4 vCPUs (AMD EPYC).", "r²SCAN+U relaxation, unconverged (80 atoms, 3×3×3 k-mesh, spin-polarised, 6 steps): 15 min on 16 vCPUs (AMD EPYC).", "HSE06 single point with band energies (80 atoms, 8 k-points, bands at 1 k-point, spin-polarised): 4.1 min on 32 vCPUs (AMD EPYC).", "Together these used 19 vCPU-hours and 5 s of an H100.", "Its runs, timed or not, include those on its pure end members."]}}